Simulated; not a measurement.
{"formula": "Sr2PtSn", "space_group": "P2_1/m", "property": "plasma frequency and Fermi velocity", "method": {"name": "r²SCAN", "program": "The DFT code and BoltzTraP2 26.3.1", "known_error": "In our tests on 28 metals, its plasma frequencies missed the measured ones by 13% in the median and were mostly too high, most of all in the magnets Fe and FeSn, at 1.7 and 2.6 times the measured."}, "notes": ["BoltzTraP2 interpolated the bands from 1660 irreducible k-points. The sums over the Fermi surface are at 300 K, without spin–orbit coupling. The plasma frequency is Drude's, unscreened. All electrons are taken to have one mean free path λ, which isn't calculated. Correlations that make electrons heavier are left out."], "values": {"plasma_frequency_eV": 1.93, "rms_fermi_velocity_1e5_m_per_s": 4.47, "resistivity_times_mean_free_path_1e-16_ohm_m2": 65.3, "lowest_plasma_frequency_eV": 0.87, "highest_plasma_frequency_eV": 2.96, "resistivity_times_mean_free_path_along_best_axis_1e-16_ohm_m2": 30.5, "resistivity_times_mean_free_path_along_worst_axis_1e-16_ohm_m2": 208}, "structure": {"cell": {"a": 5.884, "b": 4.883, "c": 8.98, "beta": 101.73}, "sites": [["Sr", "2e", 0.2093, 0.25, 0.4412], ["Sr", "2e", 0.7262, 0.25, 0.9149], ["Pt", "2e", 0.1725, 0.25, 0.7764], ["Sn", "2e", 0.6673, 0.25, 0.2692]], "relaxed_in": "r²SCAN", "starting_structure": "a calculated one from the Alexandria database"}, "ground_state": {"method": "r²SCAN", "program": "dft", "energy_above_hull_meV_per_atom": 72, "magnetic_order": "none"}, "notes_on_the_results": {"notes": ["The plasma frequency is 2.96 eV along b, 1.26 at 18° from [10−1] and 0.87 at 6° from [101], with a root mean square of 1.93. On their own k-mesh, these sums have 0.22 states per eV and atom at the Fermi level.", "The resistivity times λ is 30.5 × 10⁻¹⁶ Ω m² along b, 119 at 14° from [10−1] and 208 at 10° from [101], with a harmonic mean of 65.3."]}, "run_times": {"this_property": ["r²SCAN single point with band energies, 7 runs (8 atoms, 196 k-points): from 11 s (bands at 225 k-points) to 36 s (bands at 1,660 k-points) on 16 vCPUs (AMD EPYC), summing to 2.0 min.", "BoltzTraP2, band interpolation and Boltzmann transport, 4 runs (8 atoms, 4 bands): from 3 s (86 irreducible k-points) to 15 s (1,660 irreducible k-points) on 4 vCPUs (AMD EPYC), summing to 26 s.", "Together these used 33 vCPU-minutes."]}}